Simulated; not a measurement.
{"formula": "Ca5Zn2In", "space_group": "I4/mcm", "property": "surface energy and work function", "of": {"face": "(1 0 1)", "terminations": ["Ca, with Ca at 0.22 Å and Zn at 0.78 Å beneath it as cut", "Ca, with Zn at 0.55 Å beneath it as cut"]}, "method": {"name": "r²SCAN on a slab", "program": "dft", "known_error": "In our r²SCAN tests on four faces of Fe and Ni, work functions were 0.25 to 1.0 eV too low, and Fe's mean surface energy matched measurement; other magnets' are untested."}, "notes": ["The slab was started in the crystal's magnetic order, and no other was tried at the face.", "The surface stress is rough: in our test on one face of a metal, it went from 0.8 to 1.9 N/m with the mesh and the thickness.", "The cut breaks 11.6 Ca–Ca (3.64 to 3.97 Å), 8.7 Ca–Zn (3.22 to 3.23 Å), 7.3 Ca–In (3.35 to 3.83 Å) and 1.5 Zn–Zn (2.48 Å) bonds per nm², for the two new faces together.", "The slab's two sides differ, so its energy and stress are their means, and any pair of numbers is in the order of the terminations.", "The slab is bare and stoichiometric. A learned potential (PET-OMat) chose its cut and starting positions, from which r²SCAN relaxed it, with its middle held. A reconstruction may have been missed, and no other thickness was tried."], "caution": "The crystal's structure or ground state is in some doubt; see the notes after the results.", "values": {"mean_surface_energy_J_per_m2": 0.73, "work_function_eV": [2.66, 2.84], "mean_tensile_surface_stress_averaged_over_directions_N_per_m": 0.5, "outer_atoms_move_out_from_slab_middle_A": [{"Ca": -0.14}, {"Ca": -0.2}]}, "structure": {"cell": {"a": 7.972, "c": 15.302}, "sites": [["Ca", "4c", 0, 0, 0], ["Ca", "16l", 0.1759, 0.6759, 0.1444], ["Zn", "8h", 0.3902, 0.8902, 0], ["In", "4a", 0, 0, 0.25]], "relaxed_in": "r²SCAN", "starting_structure": "a calculated one from the Alexandria database", "slab": {"atoms": 32, "thickness_A": 14.1, "surface_cell": {"a": 7.97, "b": 9.5, "gamma": 114.8}}}, "ground_state": {"method": "r²SCAN", "program": "dft", "energy_above_hull_meV_per_atom": 0, "magnetic_order": "ferromagnetic"}, "notes_on_the_results": {"notes": ["Another cut of this face gives 0.73 J/m².", "The remaining notes are on the crystal's structure and ground state.", "DFT often gives a metal weak moments that the real one lacks, so this one's may not be real."]}, "run_times": {"this_property": ["The learned potential PET-OMat, first guess at the structure, which DFT may not use (16 atoms): 30 s on 4 vCPUs (AMD EPYC).", "The learned potential PET-OMat, screening and relaxations of candidate slabs, 4 runs (at most 96 atoms): from 47 s (1 face) to 3.9 min (14 faces) on 16 vCPUs, summing to 6.5 min.", "r²SCAN relaxation in a fixed cell, 5 runs (spin-polarised, cell with vacuum): from 96 s (32 atoms, 25 k-points, 4 steps) to 15 min (64 atoms, 10 k-points, 6 steps) on 16 vCPUs, summing to 36 min.", "r²SCAN single point, 9 runs (spin-polarised): from 90 s (32 atoms, 49 k-points, cell with vacuum) to 23 min (16 atoms, 504 k-points) on 16 vCPUs, summing to 75 min.", "Together these used 32 vCPU-hours.", "These runs were for 5 cuts of its faces together."]}}